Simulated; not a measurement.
{"formula": "ZrSiS", "space_group": "P4/nmm", "property": "relaxed structure and ground state", "method": {"name": "vdW-DF3-opt2", "program": "VASP 6.6.1", "in_general": "The crystal is relaxed with density functional theory in VASP, a plane-wave PAW code, using vdW-DF3-opt2, a nonlocal van der Waals functional, with spin. DFT starts from a learned potential's guess (PET-MAD or PET-OMat) where that lies near the starting structure, and from the starting structure too where the guess goes far. A few collinear magnetic orders are tried wherever a moment survives, and the relaxation keeps the starting symmetry unless such an order lowers it. All this is at 0 K, for perfectly ordered crystals, without zero-point energy, spin–orbit coupling or a Hubbard U. VASP gives the energies, forces and stresses, and our own optimiser moves the atoms and the cell, with the stress corrected for the finite cutoff."}, "values": {"volume_Å3_per_atom": 16.89, "density_g_per_cm3": 4.96, "formation_energy_eV_per_atom": -1.329, "band_gap_eV": 0.0, "magnetic_order": "none"}, "structure": {"origin_choice": 2, "cell": {"a": 3.546, "c": 8.062}, "sites": [["Zr", "2c", 0.25, 0.25, 0.2705], ["Si", "2a", 0.75, 0.25, 0], ["S", "2c", 0.25, 0.25, 0.6209]], "relaxed_in": "vdW-DF3-opt2", "starting_structure": "a measured one from the Crystallography Open Database", "before_relaxation": {"space_group": "P4/nmm", "origin_choice": 2, "cell": {"a": 3.55, "c": 8.07}, "sites": [["Zr", "2c", 0.25, 0.25, 0.271], ["Si", "2a", 0.75, 0.25, 0], ["S", "2c", 0.25, 0.25, 0.622]]}}, "measured": ["Measured at an unlisted temperature: a = 3.550 Å and c = 8.070 Å (Onken et al., Zeitschrift für anorganische und allgemeine Chemie 333, 267, 1964; COD 1538429). The relaxed volume is 0.3% smaller. In the measured cell, the relaxed fractional coordinates put every atom within 0.01 Å of its measured place."], "notes_on_the_results": {"notes": ["Relaxed ZrSiS: space group P4/nmm, 6 atoms in the primitive cell, 16.89 Å³ per atom, 4.96 g/cm³", "Neighbours: Zr has 5 S (4 at 2.66 and 1 at 2.82 Å), 4 Si at 2.81 Å and 4 Zr at 3.55 Å. Si has 4 Si at 2.51 Å and 4 Zr at 2.81 Å. S has 5 Zr (4 at 2.66 and 1 at 2.82 Å) [SZr₅ square pyramid].", "Formation energy: −1.329 eV per atom, from hcp Zr (space group P6_3/mmc), Si (space group Fd-3m) and orthorhombic S₈ (space group Fddd).", "Magnetism: no moments. No lower state came from starting with parallel spins.", "Band gap (vdW-DF3-opt2): none, as the valence and conduction bands overlap, by at least 0.43 eV. The density of states at the Fermi level, averaged over about 0.1 eV, is 0.12 per eV per atom."]}, "run_times": {"this_calculation": ["VASP, vdW-DF3-opt2 single point, 4 runs (6 atoms): from 25 s (256 k-points, spin-polarised, light settings) to 54 s (432 k-points) on 16 vCPUs, summing to 2.2 min.", "The learned potential PET-OMat, finite-difference Hessian to precondition DFT's relaxation (6 atoms): 11 s on 4 vCPUs (AMD EPYC).", "VASP, vdW-DF3-opt2 relaxation (6 atoms, 196 k-points, 4 steps): 83 s on 16 vCPUs (AMD EPYC).", "VASP, vdW-DF3-opt2 single point with band energies (6 atoms, 432 k-points, bands at 491 k-points): 1.8 min on 16 vCPUs (AMD EPYC).", "Together these used 88 vCPU-minutes."]}}